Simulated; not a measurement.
{"step": "Ti(CH3)F3* → TiF3* + CH3*", "face": "Al₃Ti(110)", "about": "Part of a network of reactions for the thermal atomic layer deposition of Al3Ti on itself. The slab was cut from the crystal at rev-vdW-DF2's lattice (a = 3.833, c = 8.610 Å), and is 8.1 Å thick, with its lowest 57% of atoms held and Al outermost. In rev-vdW-DF2 it had the lowest surface energy of 23 endings of 9 low-index faces that aren't polar, each in its smallest cell, at chemical potentials midway between those of the film's equilibria with its two neighbouring solids. In rev-vdW-DF2's tests of this slab with Cl, CO and an adatom, a finer k-mesh than the energies' moved an energy of adsorption by up to 0.03 eV (1.9%), a wider cell (where the site was the same) by 0.007 eV (0.5%), and more held layers by 0.07 eV (4.5%), where the percentages are of those energies' mean size.", "method": "Plane-wave PAW DFT in our DFT code. rev-vdW-DF2 made the structures and vibrations, from starts that learned potentials proposed, and r²SCAN+rVV10, optB88-vdW and RPBE are single points on those structures. optB88-vdW is close kin to rev-vdW-DF2, so their agreement shows little, and RPBE has no dispersion, so it binds large fragments too weakly. A star marks what is adsorbed. Each fragment is alone in its cell on a clean face, where a film that grows is crowded and rough. Energies are electronic, with no zero-point energy unless they say so. The slab is Al66Ti18, with its lowest 48 atoms held, in a cell of 1.40 nm² by 25 Å, with a dipole correction. Its k-mesh is 2×2 shifted for structures and 3×3 shifted for energies, which are extrapolated from a Gaussian smearing of 0.2 eV. Each energy had a search for lower electronic states. rev-vdW-DF2's also tested for a magnet, and the other methods have spin only where it found one. Wavenumbers are with the slab held still, so by the reduced mass the stretch of a bond to one of its atoms is too low, by up to about half where that atom is much the lighter. Reactants and products are each at their lowest found, and apart, from runs that aren't among those timed here. Atoms count as bonded within 1.22 times the sum of their covalent radii plus 0.1 Å, and hollows of different stacking aren't told apart.", "search": "The learned potential PET-MAD began 18 scans and 40 guesses with the bonds half made, and refined the lowest, which it also tried at 24 other places. Another learned potential climbed from 32 copies of the lowest tops. DFT tried 2 of the lowest paths, and a lower one may exist. Moves between sites and conformers are taken to be faster than the step. One calculator jumped between all these structures, which is the likely cause of any warning on its trajectory's energy.", "known_errors": ["Against 15 barriers of small molecules on Ru, Rh, Ir and NiAl, derived from measurements (three are those of functionals that match molecular beams, one of them RPBE), the mean absolute error was 0.41 eV (46% of the mean size) in rev-vdW-DF2, 0.50 (55%) in r²SCAN+rVV10, 0.35 (39%) in optB88-vdW and 0.16 (18%) in RPBE. On average rev-vdW-DF2 put the 7 from the gas 0.56 eV (77%) too low, the 5 splittings on the surface 0.29 eV (31%) too low and the 3 recombinations 0.28 eV (22%) too high. In rev-vdW-DF2, 29 differences between them of over 0.2 eV (0.87 on average) were 58% off, and 86% had the right sign. So rev-vdW-DF2 missed our pass mark (0.2 eV and 25%, with differences under 50% off and 85% right in sign). RPBE met it. Trends between faces are barely tested. No measured case had a halogen, a precursor or a large ligand, or was on Mo or a silicide.", "In all 26 whole reactions that were checked against tabulated enthalpies (of metal halides, carbonyls and RuO₄), all four methods put the way from the gaseous precursor to the film too far uphill, by a mean 1.6 to 1.9 eV a molecule (47% to 57% of the mean size). Their spread doesn't show this error, and how it's shared among the steps is unknown.", "A random 162 steps were searched again on PET-MAD alone, about three times as hard and from another seed. In rev-vdW-DF2 its top was over 0.1 eV lower (about 14% of a typical barrier) in 24, and that much higher in 11. Only 10 of the lower ones were converged saddles that lead to the products, and those were at most 0.5 eV lower.", "As a test of the program alone, VASP made r²SCAN+rVV10 single points on the same structures for 1099 steps of smaller fragments without spin. Its barriers differed from our DFT code's by a mean 0.004 eV (0.6% of their mean size), and by at most 0.03."], "outcome": "The top is a saddle that was converged on DFT's forces, with a negative curvature along its mode. DFT relaxations from its two sides gave the structures before and after it. Those could stop at 0.05 eV/Å, so either may be a shelf and no true minimum.", "top_above_the_reactants_eV": {"rev-vdW-DF2": 0.93, "r²SCAN+rVV10": 0.92, "optB88-vdW": 0.95, "RPBE": 0.83, "range": "0.12 eV, 13% of their mean size (0.03 eV without RPBE)"}, "reaction_energy_eV": {"rev-vdW-DF2": 0.64, "r²SCAN+rVV10": 0.63, "optB88-vdW": 0.6, "RPBE": 0.44, "range": "0.20 eV, 35% of their mean size (0.04 eV without RPBE)", "signs": "agree"}, "rates": {"about": "By transition-state theory, at kT/h over the highest in free energy of the top and the two sides, with no tunnelling, diffusion or count of equivalent paths. Where two fragments meet, a constant is per site, and is to be multiplied by both coverages. The adsorbate's atoms vibrate harmonically on a rigid slab, with imaginary modes and those under 50 cm⁻¹ raised to that, which understates the entropy of what is loosely bound.", "°C": [200, 300, 400], "forward": {"rev-vdW-DF2_zero_point_change_to_the_top_eV": -0.05, "rev-vdW-DF2_prefactor_over_the_top_at_300_°C_per_s": "2.5e+13", "log10_rate_constant_per_s": {"rev-vdW-DF2": [4.0, 5.7, 6.9], "r²SCAN+rVV10": [4.1, 5.8, 7.0], "optB88-vdW": [3.8, 5.5, 6.7], "RPBE": [5.0, 6.6, 7.6], "range": [1.2, 1.1, 0.9], "range_without_RPBE": [0.3, 0.3, 0.3]}}, "backward": {"rev-vdW-DF2_zero_point_change_to_the_top_eV": -0.03, "rev-vdW-DF2_prefactor_over_the_top_at_300_°C_per_s": "1.0e+12", "log10_rate_constant_per_s": {"rev-vdW-DF2": [9.2, 9.7, 10.1], "r²SCAN+rVV10": [9.3, 9.8, 10.1], "optB88-vdW": [8.7, 9.3, 9.7], "RPBE": [8.1, 8.8, 9.3], "range": [1.2, 1.0, 0.8], "range_without_RPBE": [0.6, 0.5, 0.4]}}}, "in_rev-vdW-DF2": {"apart": {"Ti(CH3)F3*": "Ti to 4 Al and 1 Ti; C to 1 Al; F to 1 Al (×3)", "TiF3*": "Ti to 4 Al and 1 Ti; F to 1 Al (×3)", "CH3*": "C to 1 Al"}, "along_the_path": {"before": {"eV_against_the_top_on_the_structures_mesh": -0.92, "parting_Ti1–C2_Å": 2.29, "bonded": "Ti to 4 Al and 1 Ti; C to 1 Al; F to 1 Al (×3)"}, "top": {"eV_against_the_top_on_the_structures_mesh": 0.0, "parting_Ti1–C2_Å": 3.68, "bonded": "Ti to 4 Al and 1 Ti; C to 2 Al; F to 1 Al (×3)"}, "after": {"eV_against_the_top_on_the_structures_mesh": -0.32, "parting_Ti1–C2_Å": 4.8, "bonded": "Ti to 4 Al and 1 Ti; C to 1 Al; F to 1 Al (×3)"}}, "at_the_top": {"bonds_to_the_slab_Å": {"Ti1–Ti(s)": [2.58], "Ti1–Al(s)": [2.77, 2.85, 2.85, 3.06], "C2–Al(s)": [2.22, 2.23], "F6–Al(s)": [1.91], "F7–Al(s)": [1.88], "F8–Al(s)": [1.93]}, "own_bonds_Å": {"C2–H3": 1.1, "C2–H4": 1.11, "C2–H5": 1.11, "Ti1–F6": 1.98, "Ti1–F7": 2.0, "Ti1–F8": 1.97}, "bader_charge_e": -2.21, "bader_charges_e": {"Ti1": 1.17, "C2": -0.89, "H3": 0.02, "H4": 0.02, "H5": 0.03, "F6": -0.86, "F7": -0.85, "F8": -0.85}, "work_function_eV": {"clean": 4.3, "with_it": 4.17}, "d_band_centre_of_the_bonded_atoms_when_clean_eV": 1.23, "moment_of_the_cell_μB": 0.3, "largest_move_of_a_slab_atom_Å": 0.14, "wavenumbers_cm-1": "82i 105 108 113 124 139 177 191 206 263 272 305 333 409 423 425 481 598 1171 1364 1375 2847 2904 2997", "structure_Å": "Ti1 0.00 0.00 1.31; C2 -2.90 2.20 1.80; H3 -2.88 1.22 2.28; H4 -3.80 2.74 2.17; H5 -2.10 2.84 2.22; F6 1.05 1.58 1.88; F7 1.21 -1.50 1.83; F8 -1.47 -1.20 1.81; Ti(s) -0.16 0.10 -1.27; Al(s) -1.59 -2.01 0.07; Al(s) 1.21 2.29 0.11; Al(s) 1.28 -2.12 0.07; Al(s) -1.59 2.25 -0.01; Al(s) -4.22 2.24 0.02"}}, "doubts": ["Some of these results are doubtful; see the notes after them."], "notes_on_the_results": {"doubts": ["TiF3* has a moment in r²SCAN+rVV10 that differs from rev-vdW-DF2's by over 2 μB, so that energy may include the slab's own magnetism."]}, "run_times": ["a search for a fragment's poses with the learned potential PET-MAD (92 atoms): 888 s on 16 vCPUs (Intel Xeon).", "a search for a step's saddles with the learned potential PET-MAD (92 atoms): 1,574 s on 16 vCPUs (Intel Xeon).", "rev-vdW-DF2 search for a saddle and its ends in our DFT code, with the learned potential PET-MAD choosing the steps (92 atoms): 2,907 s on 16 vCPUs (Intel Xeon).", "rev-vdW-DF2 relaxation of a slab in our DFT code (84 atoms): 22 s on 16 vCPUs (AMD EPYC).", "rev-vdW-DF2 single point on a slab in our DFT code, with a search for lower electronic states, 3 runs (84 to 92 atoms): 16 to 647 s each on 16 vCPUs (AMD EPYC, Intel Xeon).", "r²SCAN+rVV10 single point on a slab in our DFT code, with a search for lower electronic states, 2 runs (84 to 92 atoms): 87 to 957 s each on 16 vCPUs (AMD EPYC).", "optB88-vdW single point on a slab in our DFT code, with a search for lower electronic states, 2 runs (84 to 92 atoms): 23 to 171 s each on 16 vCPUs (AMD EPYC).", "RPBE single point on a slab in our DFT code, with a search for lower electronic states, 2 runs (84 to 92 atoms): 21 to 263 s each on 16 vCPUs (AMD EPYC).", "searches for saddles and their ends with a learned potential, and not DFT (92 atoms): 10 s on one shared H100.", "rev-vdW-DF2 force constants of an adsorbate by finite differences in our DFT code, 2 runs (92 atoms): 976 to 1,717 s each on 16 vCPUs (Intel Xeon)."]}